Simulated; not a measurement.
{"formula": "Ca2Pt4Al3", "space_group": "Cmce", "property": "Bader charges", "method": {"name": "r²SCAN, with Bader's analysis of the density", "program": "our DFT code", "known_error": "In our tests on over 100 crystals, our DFT code's and VASP's mean charges of an element differed by 0.01 e in the median, and by about 0.3 e at most, in perchlorates, where our DFT code's match a calculation with all the electrons."}, "notes": ["Sites are numbered by element in the order of the structure's list, and are given only where an element's atoms differ by 0.05 e or more.", "A Bader charge is not an oxidation state: in a salt it's usually smaller, and in an alloy it also counts how the atoms share the space.", "Our own script averages the atoms' charges, and gives any maximum of the density on a bond between two like atoms of a non-metal or metalloid to those atoms.", "Electrons between the atoms, as in an electride, count as an atom's unless the density has a maximum there.", "The values leave out spin–orbit coupling."], "structure": {"cell": {"a": 5.68, "b": 15.241, "c": 7.402}, "sites": [["Ca", "8f", 0, 0.1038, 0.4086], ["Pt", "8e", 0.25, 0.4359, 0.25], ["Pt", "8f", 0, 0.1825, 0.0248], ["Al", "4a", 0, 0, 0], ["Al", "8e", 0.25, 0.2702, 0.25]], "relaxed_in": "r²SCAN", "starting_structure": "a calculated one from the Open Quantum Materials Database"}, "values": {"mean_charges_e": {"Ca": 1.4, "Pt": -2.12, "Al": 1.9}, "charges_of_unlike_sites_e": {"Pt1": -1.81, "Pt2": -2.43}, "mean_basin_volumes_Å3": {"Ca": 12.5, "Pt": 28.7, "Al": 6.8}}, "ground_state": {"method": "r²SCAN", "program": "our DFT code", "energy_above_hull_meV_per_atom": 9, "magnetic_order": "none"}, "run_times": {"this_property": ["Our DFT code, r²SCAN single point with Bader charges (18 atoms, 320 k-points): 27 s on 16 vCPUs (AMD EPYC)."]}}